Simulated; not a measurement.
{"formula": "Sc6In5Ga", "space_group": "Cmmm", "property": "magnetic ground state among collinear orders", "method": {"name": "r²SCAN", "program": "dft", "known_error": "On metals with no moment on V to Ni or in an f shell in our tests, it told rightly whether a magnet has a net moment or is an antiferromagnet in 4 of 7, gave moments to 7 of 18 that have no magnetic order, and made weak magnets' moments several times too large. Its competing phases and elements may have used any of our builds. Put on one zero, their energies agreed within 0.13 meV per atom in nine of ten, but about one magnetic run in fifty ended in another state."}, "notes": ["The moments are spins alone, and a site's is that within a sphere whose radius is about 0.4 of its atom's shortest bond.", "A label such as Sc1 counts that element's sites, in the structure's order.", "r²SCAN can give a metal moments that are too large, or that the real one lacks, and can choose the wrong order."], "caution": "Some of these results are doubtful; see the notes after them.", "values": {"magnetic_order": "antiferromagnetic", "kind_of_order_is_decided_in_this_method": true, "net_moment_μB_per_formula_unit": 0.0, "site_moments_μB": {"Sc1": [0.38, -0.38], "Sc2": [0.36, -0.36]}, "list_of_orders": [{"order": "the ground state's order (spins opposed in none of the Sc1–Sc2 pairs at 3.15 Å, all of the Sc1–Sc1 pairs at 4.14 Å, all of the Sc2–Sc2 pairs at 4.40 Å and none at 4.42 Å)", "energy_meV_per_magnetic_atom": -6.2}, {"order": "spins opposed in none of the Sc1–Sc2 pairs at 3.15 Å, all of the Sc1–Sc1 pairs at 4.14 Å, none of the Sc2–Sc2 pairs at 4.40 Å and none at 4.42 Å", "energy_meV_per_magnetic_atom": -0.5}, {"order": "parallel spins", "energy_meV_per_magnetic_atom": 0}]}, "structure": {"cell": {"a": 4.488, "b": 13.485, "c": 8.601}, "sites": [["Sc", "4k", 0, 0, 0.2589], ["Sc", "8n", 0, 0.3356, 0.2544], ["In", "2b", 0.5, 0, 0], ["In", "4i", 0, 0.1665, 0], ["In", "4j", 0, 0.1663, 0.5], ["Ga", "2c", 0.5, 0, 0.5]], "relaxed_in": "r²SCAN", "starting_structure": "a calculated one from the Alexandria database"}, "ground_state": {"method": "r²SCAN", "program": "dft", "energy_above_hull_meV_per_atom": 22}, "notes_on_the_results": {"notes": ["By their coarse meshes of k-points, the list's energies can be several meV off.", "Spins are parallel out to 3.22 Å, and opposed in all of the Sc1–Sc1 pairs at 4.15 Å and in all of the Sc2–Sc2 pairs at 4.23 Å. The spins form alternating (001) layers, 4.2 to 4.4 Å apart.", "This is the lowest state found from 35 collinear starts. The list's distances and energies, per Sc, are from rougher runs with fewer k-points, on the structure relaxed from parallel spins. With the two compared states relaxed and with the full k-points, this state lies 5.2 meV per Sc below parallel spins. The list leaves out further states, from +0.8 up."]}}